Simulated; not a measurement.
{"formula": "(NH4)2Cu(PO3F)2·2H2O", "space_group": "C2/m", "property": "band gap and magnetic moments under pressure", "method": {"name": "r²SCAN+rVV10, from cells of slightly less and more volume with the shape and atoms relaxed, at 0 K", "program": "dft", "known_error": "In our tests of r²SCAN on nine mostly stiff crystals without moments, the gap's dE/d ln V was on average 1.0 eV from the measured one and its dE/dP 7 meV per GPa, though a soft crystal's error per GPa can be many times that, and those tests say nothing of a magnet's slopes."}, "notes": ["The remaining notes are on the crystal's structure and ground state.", "r²SCAN binds monovalent Cu in oxides too weakly against divalent Cu and the metal, by about 0.1 eV for each Cu atom in our test against measurement. So it makes Cu₂O unstable against CuO and Cu, though the real one is stable.", "Without a U, the gap in r²SCAN+rVV10 of a compound with moments on an open d shell can be several times too narrow.", "r²SCAN+rVV10 can choose the wrong magnetic order, or give one to a crystal that really has none."], "caution": "Some of these results are doubtful; see the notes after them.", "values": {"gap_slope_with_pressure_meV_per_GPa": null, "gap_slope_with_log_volume_eV": null, "least_direct_gap_slope_with_log_volume_eV": null, "log_moment_slope_with_log_volume": null, "hydrostatic_bulk_modulus_GPa": null}, "structure": {"cell": {"a": 13.264, "b": 5.172, "c": 7.395, "beta": 114.7}, "sites": [["N", "4i", 0.3324, 0, 0.2268], ["H", "4i", 0.2474, 0, 0.1773], ["H", "4i", 0.3688, 0, 0.3815], ["H", "8j", 0.0235, 0.1508, 0.3566], ["H", "8j", 0.1427, 0.3413, 0.8262], ["Cu", "2a", 0, 0, 0], ["P", "4i", 0.3672, 0, 0.7745], ["O", "4i", 0.0219, 0, 0.7058], ["O", "4i", 0.4289, 0, 0.6431], ["O", "8j", 0.1202, 0.2575, 0.1021], ["F", "4i", 0.2391, 0, 0.627]], "relaxed_in": "r²SCAN+rVV10", "starting_structure": "a measured one from the Crystallography Open Database"}, "ground_state": {"method": "r²SCAN+rVV10", "program": "dft", "energy_above_hull_meV_per_atom": 12, "band_gap_eV": 1.24, "magnetic_order": "antiferromagnetic"}, "notes_on_the_results": {"notes": ["Under pressure the cell has a strain that costs next to nothing, so no slope is given.", "Its elastic constants didn't settle whether the structure is mechanically stable, and these results are for it with its symmetry kept."]}, "run_times": {"this_property": ["r²SCAN+rVV10 relaxation in a fixed cell, 7 runs (54 atoms, 80 k-points, spin-polarised): from 46 s (2 steps) to 3.5 min (13 steps) on 16 vCPUs (AMD EPYC), summing to 19 min."]}}